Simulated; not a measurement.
{"title": "C in place of Si, by its depth in Cl-covered Si(001)-2×1", "sort": "surface segregation", "process": "epitaxy on Si from the vapour, or its doping, pretreatment or contamination", "equation": "C (deep) + Si (shallow) → C (shallow) + Si (deep)", "surface": "Cl-covered Si(001)-2×1: rows of dimers, eight to a cell. Each dangling bond bears Cl.", "series": [{"series": "surface segregation, as the dopant changes (crystal: Si; face: (001)-2×1; cover: Cl)", "what_changes": "the dopant", "here": "C"}, {"series": "surface segregation, as the cover changes (dopant: C; crystal: Si; face: (001)-2×1)", "what_changes": "the cover", "here": "Cl"}, {"series": "surface segregation, as the crystal changes (dopant: C; face: (001)-2×1; cover: Cl)", "what_changes": "the crystal", "here": "Si"}, {"series": "surface segregation, as the face changes (dopant: C; crystal: Si; cover: Cl)", "what_changes": "the face", "here": "(001)-2×1"}], "method": {"slab": "The slab has 14 atomic layers, and was built at the bulk's r²SCAN+rVV10 lattice constants. Its lowest two layers are held, as is the underside's ending of H. The top's reconstruction and cover were chosen, and weren't tested against others. The dopant was relaxed from the lattice's sites. No other form, such as an interstitial, was searched for. For this record DFT relaxed all but the 64 held atoms of the slab's 272 (Si₂₂₃CH₃₂Cl₁₆), in a periodic cell of 15.37 by 15.37 Å at 90° (2.36 nm²) that is 32.5 Å high.", "dft": "Plane-wave PAW DFT in our DFT code, with a cutoff of 510 eV (around which the plane waves fade out), the single k-point (0.25, 0.25), Gaussian smearing of 0.02 eV and a dipole correction. Structures were converged on r²SCAN+rVV10's own forces, to 0.03 eV/Å unless a doubt says otherwise, by our optimiser, in which a learned potential only chooses the next point. Each energy is then a single point with a search for lower electronic states, magnetic ones included. The values in HSE06-D3(BJ), rev-vdW-DF2, RPBE and ωB97M-V are such single points on r²SCAN+rVV10's structures, and not those methods' own minima or saddles. RPBE has no dispersion term, so can put a state that dispersion binds, as it does a large adsorbed molecule, far too high.", "search": "Each slab was relaxed by DFT from the built lattice, with no search for rebuilt forms, so a lower form may exist."}, "known_errors": ["This sort of step missed our check against measurements. Against 6 measured segregation enthalpies on Si(001) and Ge(001), r²SCAN+rVV10 was off by 0.29 eV on average (53% of their mean size), and too low in 4. On the same structures the error was 0.30 eV (53%) in HSE06-D3(BJ), 0.26 eV (47%) in rev-vdW-DF2, 0.28 eV (51%) in RPBE. Of 9 differences over 0.3 eV between those cases, r²SCAN+rVV10 had the right sign in 8, and was off by 0.39 eV (72%) on average. The references are all one laboratory's, from growth that may not have reached equilibrium, and no compound was checked.", "On our structures, mostly of non-metals, VASP's single points repeated 133 of r²SCAN+rVV10's barriers to 0.008 eV on average (1% of their mean size), and 159 reaction energies to 0.012 eV (1%). A finer k-mesh moved such values by under 0.01 eV on average (under 1%), and by 0.17 eV at most.", "Segregation energies can depend more on the k-mesh than that average, where the dopant gives a carrier. A dopant can also give its carrier to the surface's own states, and its energy then needn't have levelled off by the deep reference's layer.", "Energies are electronic ones, extrapolated to no smearing, with no zero-point, thermal or entropy terms and no spin–orbit coupling. They hold for this slab and coverage, and the slab's size wasn't varied for this case."], "values": [{"quantity": "segregation energy to the top atomic layer", "definition": "The neutral slab's energy with the C atom there, less that with it in the ninth atomic layer, so it's negative where the shallower site is favoured. There is one C atom to 236 Å² of the face, so neither state is the dilute bulk's. In a covered site the C atom starts bonded to that site's Cl.", "eV": {"r²SCAN+rVV10": 0.81, "HSE06-D3(BJ)": 0.77, "rev-vdW-DF2": 0.76, "RPBE": 0.75, "ωB97M-V": 0.87}, "agreement": "The slab's 4 methods with dispersion agree on the sign, and span 0.11 eV, or 14% of r²SCAN+rVV10's value. RPBE, without dispersion, has the same sign as r²SCAN+rVV10."}, {"quantity": "segregation energy to the second atomic layer", "definition": "As for the value before, at this site.", "eV": {"r²SCAN+rVV10": -0.52, "HSE06-D3(BJ)": -0.53, "rev-vdW-DF2": -0.48, "RPBE": -0.46, "ωB97M-V": -0.54}, "agreement": "The slab's 4 methods with dispersion agree on the sign, and span 0.06 eV, or 12% of r²SCAN+rVV10's value. RPBE, without dispersion, has the same sign as r²SCAN+rVV10."}, {"quantity": "segregation energy to the third atomic layer (between the dimer rows)", "definition": "As for the value before, at this site.", "eV": {"r²SCAN+rVV10": 0.39, "HSE06-D3(BJ)": 0.41, "rev-vdW-DF2": 0.35, "RPBE": 0.37, "ωB97M-V": 0.42}, "agreement": "The slab's 4 methods with dispersion agree on the sign, and span 0.07 eV, or 18% of r²SCAN+rVV10's value. RPBE, without dispersion, has the same sign as r²SCAN+rVV10."}, {"quantity": "segregation energy to the third atomic layer (under a dimer row)", "definition": "As for the value before, at this site.", "eV": {"r²SCAN+rVV10": -0.46, "HSE06-D3(BJ)": -0.49, "rev-vdW-DF2": -0.42, "RPBE": -0.42, "ωB97M-V": -0.49}, "agreement": "The slab's 4 methods with dispersion agree on the sign, and span 0.07 eV, or 15% of r²SCAN+rVV10's value. RPBE, without dispersion, has the same sign as r²SCAN+rVV10."}, {"quantity": "segregation energy to the fourth atomic layer (between the dimer rows)", "definition": "As for the value before, at this site.", "eV": {"r²SCAN+rVV10": 0.26, "HSE06-D3(BJ)": 0.28, "rev-vdW-DF2": 0.24, "RPBE": 0.25, "ωB97M-V": 0.29}, "agreement": "The slab's 4 methods with dispersion agree on the sign, and span 0.05 eV, or 19% of r²SCAN+rVV10's value. RPBE, without dispersion, has the same sign as r²SCAN+rVV10."}, {"quantity": "segregation energy to the fourth atomic layer (under a dimer row)", "definition": "As for the value before, at this site.", "eV": {"r²SCAN+rVV10": -0.42, "HSE06-D3(BJ)": -0.44, "rev-vdW-DF2": -0.38, "RPBE": -0.37, "ωB97M-V": -0.45}, "agreement": "The slab's 4 methods with dispersion agree on the sign, and span 0.07 eV, or 17% of r²SCAN+rVV10's value. RPBE, without dispersion, has the same sign as r²SCAN+rVV10."}, {"quantity": "segregation energy to the sixth atomic layer", "definition": "As for the value before, at this site.", "eV": {"r²SCAN+rVV10": -0.03, "HSE06-D3(BJ)": -0.03, "rev-vdW-DF2": -0.03, "RPBE": -0.03, "ωB97M-V": -0.03}, "agreement": "The slab's 4 methods with dispersion agree on the sign, and span 0.00 eV."}], "states": {"about": "All of these are r²SCAN+rVV10's, unless a key names another method. An atom's number is its place in the cell, and a bonded neighbour is any atom within about 1.3 times the sum of the covalent radii, which at a saddle can be a mere contact. Bader's charges are left out where their basins were doubtful, and on a slab with covalent bonds between like atoms, where their signs can mislead. Löwdin's are on another scale, and are too positive by the electrons that their orbitals miss, as their mean shows. A slab's gap and edges are those of the whole thin slab at its k-points, surface states and underside included, so they aren't the material's own. Those points omit Γ, so they can overstate even the slab's gap, and serve only to compare states. The dipole is the whole cell's, and is positive where its positive end is on top.", "each": [{"state": "C in the top atomic layer", "formula": "Si₂₂₃CH₃₂Cl₁₆", "forms_relaxed_by_dft": 1, "bonded_neighbours_Å": {"C11": "Cl271 1.83, Si27 1.96, Si23 1.96, Si12 2.02"}, "loewdin_charges_e": {"C11": -0.59, "mean of all atoms": 0.04}, "gap_eV": {"r²SCAN+rVV10": 1.31, "HSE06-D3(BJ)": 1.73}, "band_edges_from_the_vacuum_eV": {"r²SCAN+rVV10": {"highest_filled": -6.06, "lowest_empty": -4.76}, "HSE06-D3(BJ)": {"highest_filled": -6.38, "lowest_empty": -4.65}}, "dipole_e_Å": -1.18, "positions_Å": "C11 8.40 7.69 24.08; Si12 10.41 7.69 24.34; Si23 7.89 5.99 23.23; Si27 7.89 9.38 23.23; Cl271 7.51 7.69 25.68"}, {"state": "C in the second atomic layer", "formula": "Si₂₂₃CH₃₂Cl₁₆", "forms_relaxed_by_dft": 1, "bonded_neighbours_Å": {"C23": "Si7 1.96, Si11 1.96, Si39 1.99, Si38 2.01"}, "loewdin_charges_e": {"C23": -0.84, "mean of all atoms": 0.04}, "gap_eV": {"r²SCAN+rVV10": 1.31, "HSE06-D3(BJ)": 1.74}, "band_edges_from_the_vacuum_eV": {"r²SCAN+rVV10": {"highest_filled": -6.07, "lowest_empty": -4.75}, "HSE06-D3(BJ)": {"highest_filled": -6.38, "lowest_empty": -4.65}}, "dipole_e_Å": -1.18, "positions_Å": "Si7 8.26 4.14 24.11; Si11 8.26 7.39 24.11; C23 7.87 5.77 23.08; Si38 6.10 5.77 22.14; Si39 9.44 5.77 21.85"}, {"state": "C in the third atomic layer (between the dimer rows)", "formula": "Si₂₂₃CH₃₂Cl₁₆", "forms_relaxed_by_dft": 1, "bonded_neighbours_Å": {"C38": "Si54 2.02, Si58 2.02, Si22 2.03, Si23 2.03"}, "loewdin_charges_e": {"C38": -0.76, "mean of all atoms": 0.04}, "gap_eV": {"r²SCAN+rVV10": 1.3, "HSE06-D3(BJ)": 1.72}, "band_edges_from_the_vacuum_eV": {"r²SCAN+rVV10": {"highest_filled": -6.07, "lowest_empty": -4.77}, "HSE06-D3(BJ)": {"highest_filled": -6.39, "lowest_empty": -4.66}}, "dipole_e_Å": -1.19, "positions_Å": "Si22 4.04 5.77 22.99; Si23 7.49 5.77 22.99; C38 5.77 5.77 21.92; Si54 5.77 4.10 20.78; Si58 5.77 7.43 20.78"}, {"state": "C in the third atomic layer (under a dimer row)", "formula": "Si₂₂₃CH₃₂Cl₁₆", "forms_relaxed_by_dft": 1, "bonded_neighbours_Å": {"C39": "Si59 1.97, Si55 1.97, Si24 1.99, Si23 1.99"}, "loewdin_charges_e": {"C39": -0.8, "mean of all atoms": 0.04}, "gap_eV": {"r²SCAN+rVV10": 1.29, "HSE06-D3(BJ)": 1.73}, "band_edges_from_the_vacuum_eV": {"r²SCAN+rVV10": {"highest_filled": -6.05, "lowest_empty": -4.76}, "HSE06-D3(BJ)": {"highest_filled": -6.37, "lowest_empty": -4.64}}, "dipole_e_Å": -1.17, "positions_Å": "Si23 8.05 5.77 22.95; Si24 11.17 5.77 22.95; C39 9.61 5.77 21.71; Si55 9.61 4.13 20.60; Si59 9.61 7.40 20.60"}, {"state": "C in the fourth atomic layer (between the dimer rows)", "formula": "Si₂₂₃CH₃₂Cl₁₆", "forms_relaxed_by_dft": 1, "bonded_neighbours_Å": {"C58": "Si74 2.02, Si75 2.02, Si38 2.02, Si42 2.02"}, "loewdin_charges_e": {"C58": -0.76, "mean of all atoms": 0.04}, "gap_eV": {"r²SCAN+rVV10": 1.3, "HSE06-D3(BJ)": 1.73}, "band_edges_from_the_vacuum_eV": {"r²SCAN+rVV10": {"highest_filled": -6.07, "lowest_empty": -4.77}, "HSE06-D3(BJ)": {"highest_filled": -6.38, "lowest_empty": -4.66}}, "dipole_e_Å": -1.19, "positions_Å": "Si38 5.77 6.05 21.76; Si42 5.77 9.33 21.76; C58 5.77 7.69 20.57; Si74 4.15 7.69 19.36; Si75 7.38 7.69 19.36"}, {"state": "C in the fourth atomic layer (under a dimer row)", "formula": "Si₂₂₃CH₃₂Cl₁₆", "forms_relaxed_by_dft": 1, "bonded_neighbours_Å": {"C59": "Si43 1.98, Si39 1.98, Si75 1.99, Si76 1.99"}, "loewdin_charges_e": {"C59": -0.8, "mean of all atoms": 0.04}, "gap_eV": {"r²SCAN+rVV10": 1.3, "HSE06-D3(BJ)": 1.72}, "band_edges_from_the_vacuum_eV": {"r²SCAN+rVV10": {"highest_filled": -6.05, "lowest_empty": -4.75}, "HSE06-D3(BJ)": {"highest_filled": -6.37, "lowest_empty": -4.65}}, "dipole_e_Å": -1.18, "positions_Å": "Si39 9.61 6.06 21.54; Si43 9.61 9.32 21.54; C59 9.61 7.69 20.42; Si75 7.93 7.69 19.35; Si76 11.29 7.69 19.35"}, {"state": "C in the sixth atomic layer", "formula": "Si₂₂₃CH₃₂Cl₁₆", "forms_relaxed_by_dft": 1, "bonded_neighbours_Å": {"C87": "Si102 2.00, Si75 2.01, Si71 2.01, Si103 2.02"}, "loewdin_charges_e": {"C87": -0.78, "mean of all atoms": 0.04}, "gap_eV": {"r²SCAN+rVV10": 1.3, "HSE06-D3(BJ)": 1.72}, "band_edges_from_the_vacuum_eV": {"r²SCAN+rVV10": {"highest_filled": -6.05, "lowest_empty": -4.75}, "HSE06-D3(BJ)": {"highest_filled": -6.37, "lowest_empty": -4.65}}, "dipole_e_Å": -1.19, "positions_Å": "Si71 7.65 4.12 18.96; Si75 7.66 7.41 18.96; C87 7.66 5.77 17.80; Si102 6.04 5.77 16.63; Si103 9.33 5.77 16.67"}, {"state": "C in the ninth atomic layer", "formula": "Si₂₂₃CH₃₂Cl₁₆", "forms_relaxed_by_dft": 1, "bonded_neighbours_Å": {"C139": "Si122 2.01, Si151 2.01, Si155 2.01, Si123 2.02"}, "loewdin_charges_e": {"C139": -0.77, "mean of all atoms": 0.04}, "gap_eV": {"r²SCAN+rVV10": 1.29, "HSE06-D3(BJ)": 1.72}, "band_edges_from_the_vacuum_eV": {"r²SCAN+rVV10": {"highest_filled": -6.05, "lowest_empty": -4.76}, "HSE06-D3(BJ)": {"highest_filled": -6.37, "lowest_empty": -4.65}}, "dipole_e_Å": -1.18, "positions_Å": "Si122 6.05 7.69 14.86; Si123 9.33 7.69 14.90; C139 7.69 7.69 13.72; Si151 7.69 6.04 12.56; Si155 7.69 9.34 12.56"}]}, "run_times": ["r²SCAN+rVV10 relaxation in our DFT code, with the learned potential PET-MAD choosing the steps, 8 runs (272 atoms): 155 to 338 s each on 16 vCPUs (AMD EPYC).", "r²SCAN+rVV10 single point in our DFT code, with a search for lower electronic states, 8 runs (272 atoms): 319 to 414 s each on 16 vCPUs (AMD EPYC).", "rev-vdW-DF2 single point in our DFT code, with a search for lower electronic states, 8 runs (272 atoms): 153 to 276 s each on 16 vCPUs (AMD EPYC).", "RPBE single point in our DFT code, with a search for lower electronic states, 8 runs (272 atoms): 185 to 229 s each on 16 vCPUs (AMD EPYC, Intel Xeon).", "HSE06-D3(BJ) single point in our DFT code, with a search for lower electronic states, 8 runs (272 atoms): 35 to 41 s each on one H200.", "ωB97M-V single point in our DFT code, with a search for lower electronic states, 8 runs (272 atoms): 139 to 152 s each on one H200."]}